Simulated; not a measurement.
{"formula": "HfTa4W", "space_group": "C2/m", "property": "Bader charges", "method": {"name": "r²SCAN, with Bader's analysis of the density", "program": "our DFT code", "known_error": "In our tests on over 100 crystals, our DFT code's and VASP's mean charges of an element differed by 0.01 e in the median, and by about 0.3 e at most, in perchlorates, where our DFT code's match a calculation with all the electrons."}, "notes": ["Sites are numbered by element in the order of the structure's list, and are given only where an element's atoms differ by 0.05 e or more.", "A Bader charge is not an oxidation state: in a salt it's usually smaller, and in an alloy it also counts how the atoms share the space.", "Our own script averages the atoms' charges, and gives any maximum of the density on a bond between two like atoms of a non-metal or metalloid to those atoms.", "Electrons between the atoms, as in an electride, count as an atom's unless the density has a maximum there.", "The values leave out spin–orbit coupling."], "values": {"mean_charges_e": {"Hf": 0.88, "Ta": 0.01, "W": -0.92}, "charges_of_unlike_sites_e": {"Ta1": -0.03, "Ta2": 0.06}, "mean_basin_volumes_Å3": {"Hf": 15.6, "Ta": 18.4, "W": 20.3}}, "structure": {"cell": {"a": 10.396, "b": 3.27, "c": 6.822, "beta": 109.2}, "sites": [["Hf", "2a", 0, 0, 0], ["Ta", "4i", 0.3291, 0, 0.1793], ["Ta", "4i", 0.3396, 0, 0.6515], ["W", "2c", 0, 0, 0.5]], "relaxed_in": "r²SCAN", "starting_structure": "a calculated one from the Alexandria database"}, "ground_state": {"method": "r²SCAN", "program": "our DFT code", "energy_above_hull_meV_per_atom": 91, "magnetic_order": "none"}, "run_times": {"this_property": ["Our DFT code, r²SCAN single point with Bader charges (6 atoms, 864 k-points): 61 s on 4 vCPUs (AMD EPYC)."]}}